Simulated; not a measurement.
{"formula": "Zr6AlN", "space_group": "R-3", "property": "plasma frequency and Fermi velocity", "method": {"name": "r²SCAN", "program": "The DFT code and BoltzTraP2 26.3.1", "known_error": "In our tests on 28 metals, its plasma frequencies missed the measured ones by 13% in the median and were mostly too high, most of all in the magnets Fe and FeSn, at 1.7 and 2.6 times the measured."}, "notes": ["BoltzTraP2 interpolated the bands from 742 irreducible k-points. The sums over the Fermi surface are at 300 K, without spin–orbit coupling. The plasma frequency is Drude's, unscreened. All electrons are taken to have one mean free path λ, which isn't calculated. Correlations that make electrons heavier are left out."], "values": {"plasma_frequency_eV": 2.73, "rms_fermi_velocity_1e5_m_per_s": 2.57, "resistivity_times_mean_free_path_1e-16_ohm_m2": 17.7, "lowest_plasma_frequency_eV": 2.51, "highest_plasma_frequency_eV": 3.11, "resistivity_times_mean_free_path_along_best_axis_1e-16_ohm_m2": 12.9, "resistivity_times_mean_free_path_along_worst_axis_1e-16_ohm_m2": 21.6}, "structure": {"cell": {"a": 8.496, "c": 7.683}, "sites": [["Zr", "18f", 0.0769, 0.2494, 0.6607], ["Al", "3a", 0, 0, 0], ["N", "3b", 0, 0, 0.5]], "relaxed_in": "r²SCAN", "starting_structure": "a calculated one from the Alexandria database"}, "ground_state": {"method": "r²SCAN", "program": "dft", "energy_above_hull_meV_per_atom": 96, "magnetic_order": "none"}, "notes_on_the_results": {"notes": ["The plasma frequency is 2.51 eV in the ab plane and 3.11 along c, with a root mean square of 2.73. On their own k-mesh, these sums have 0.87 states per eV and atom at the Fermi level.", "The resistivity times λ is 21.6 × 10⁻¹⁶ Ω m² in the ab plane and 12.9 along c, with a harmonic mean of 17.7."]}, "run_times": {"this_property": ["r²SCAN single point with band energies, 5 runs (8 atoms, 7×7×7 k-mesh): from 7 s (bands at 320 k-points) to 17 s (bands at 742 k-points) on 16 vCPUs (AMD EPYC), summing to 58 s.", "BoltzTraP2, band interpolation and Boltzmann transport, 3 runs (8 atoms, 6 bands): from 3 s (96 irreducible k-points) to 5 s (742 irreducible k-points) on 4 vCPUs, summing to 11 s.", "Together these used 16 vCPU-minutes."]}}